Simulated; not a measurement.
{"material": "amorphous Ge₁₆S₈₄", "family": "infrared chalcogenide glasses", "design": {"base": "S", "second": "Ge", "second_percent": 16, "third": null, "third_percent": 0, "fourth": null, "fourth_percent": 0}, "nominal_atomic_percent": {"Ge": 16.0, "S": 84.0}, "method": "One cell of this glass, which learned potentials quenched from the melt and DFT then relaxed. One cell's values scatter about the glass's. The melts were cooled under a load, which was chosen to bring six trial glasses near their measured densities. So fast a quench leaves more disorder than a real glass has, and the composition may really crystallise or unmix. VASP then calculated the cells in r²SCAN+rVV10 at one k-point, without spin. A cell counts as relaxed if no force is over 0.15 eV/Å. A learned potential proposes how the ions follow a strain or a field, and directions in which it slides are pinned. That can leave one cell's modulus a fifth too high. The moduli are Voigt's averages, an upper bound. Neighbours are counted within 0.4 Å of the sum of their covalent radii but not across four-membered rings, and their means are over the atoms. The mean bond length averages each kind of bond's median. The formation energy is from the elements' crystals and molecules, whose runs had their own cutoff and k-meshes, with no correction. The electrons' responses are plain r²SCAN's. The spectrum is of independent electrons on a finer mesh, with the empty bands raised by HSE06's shift. Tauc's line is fitted where α is 100,000 to 400,000 per cm. The index is at 1550 nm, from that spectrum alone. The index leaves out the defects' absorption, below the Tauc gap or under 0.25 eV in r²SCAN. A nearly gapless cell's index can be a fifth from the others'.", "check_against_measurements": {"summary": "Against measurements on chalcogenide films and glasses, this method's mean error, and its root-mean-square error in a change, were: density 3% low and 4% (32 cases, and 1 with no value); Young's modulus 14% low and 20% (32 cases); index 7% high and 11% (18 cases); dielectric constant κ 4% high and 24% (8 cases, and 2 with no value); Tauc gap 22% low and 29% (27 cases). Over amorphous materials of all sorts, they were 1% high and 2% for 50 bond lengths, and 1% high and 13% for 53 coordination numbers. Between like materials the Tauc gap did no better than predicting no change. There were too few cases to judge dielectric constant κ. No formation energy or thermal conductivity was compared.", "properties": {"density": {"bar": "met", "least_change_taken_as_resolved": "10%"}, "Young's modulus": {"bar": "missed, with an error in a change of 20%, against a bar of 13% and 44% for predicting no change", "least_change_taken_as_resolved": "22%"}, "refractive index": {"bar": "missed, with an error in a change of 11%, against a bar of 3.5% and 22% for predicting no change", "least_change_taken_as_resolved": "13%"}, "mean bond length": {"bar": "missed, with an error in a change of 2.7% among films, against a bar of 2% and 22% for predicting no change", "least_change_taken_as_resolved": "4%"}, "mean coordination number": {"bar": "missed, with an error in a change of 13% (15% among films), against a bar of 10% and 69% for predicting no change", "least_change_taken_as_resolved": "17%"}}, "failed": {"Tauc gap, between like materials": "an error in a change of 29%, against a bar of 9% and 24% for predicting no change"}}, "atoms_in_the_cell": {"Ge": 16, "S": 84}, "density_g_per_cm3": 2.337, "youngs_modulus_gpa": 9.855, "mean_coordination": 2.32, "mean_bond_length_angstrom": 2.156, "formation_energy_ev_per_atom": -0.107, "static_dielectric_constant": 5.059, "refractive_index": 2.029, "bulk_modulus_gpa": 8.737, "shear_modulus_gpa": 3.756, "electronic_dielectric_constant": 4.203, "hse06_gap_between_levels_at_gamma_ev": 2.981, "failures": [], "structure_from_the_learned_potential": {"cubic_cell_side_angstrom": 13.969, "positions_angstrom": {"Ge": [[8.508, 11.198, 6.964], [10.748, 11.537, 13.755], [6.619, 0.971, 3.434], [1.011, 13.592, 5.197], [7.373, 12.902, 9.682], [3.616, 1.898, 4.72], [7.634, 5.437, 8.363], [6.768, 3.121, 6.021], [0.25, 7.792, 10.721], [13.806, 3.258, 11.401], [13.368, 9.437, 13.632], [11.689, 2.567, 8.702], [8.976, 13.498, 1.077], [6.841, 2.016, 0.21], [8.241, 2.15, 9.037], [12.797, 6.067, 13.229]], "S": [[5.476, 12.033, 10.483], [11.051, 12.857, 1.587], [9.734, 11.836, 5.175], [5.038, 8.185, 10.75], [6.118, 6.49, 3.428], [12.791, 13.801, 5.627], [8.333, 7.622, 10.659], [7.66, 7.273, 0.029], [2.338, 6.53, 3.634], [4.754, 3.743, 5.264], [2.029, 6.724, 11.575], [8.122, 1.847, 4.8], [3.97, 2.38, 11.693], [12.278, 6.77, 11.193], [10.83, 5.634, 0.295], [0.239, 11.048, 0.99], [8.487, 7.889, 1.793], [8.657, 7.396, 8.632], [12.28, 9.685, 6.8], [12.449, 4.156, 2.706], [5.809, 0.211, 13.31], [4.922, 0.111, 4.579], [0.088, 7.482, 0.434], [12.838, 8.996, 4.742], [6.295, 2.164, 7.957], [2.454, 8.212, 2.521], [1.49, 11.436, 5.671], [11.999, 12.131, 12.008], [1.557, 12.017, 13.734], [1.084, 13.756, 2.961], [0.11, 4.263, 13.358], [12.999, 0.911, 13.304], [2.694, 2.583, 2.76], [8.134, 6.31, 3.061], [5.633, 7.49, 0.375], [2.093, 11.13, 8.899], [7.403, 13.06, 2.571], [2.101, 1.297, 6.236], [11.625, 3.226, 10.858], [11.422, 5.91, 2.233], [0.732, 4.346, 9.626], [13.358, 7.101, 4.962], [3.68, 11.141, 2.965], [11.939, 4.43, 7.422], [1.437, 7.003, 5.422], [8.047, 4.929, 6.243], [3.883, 0.901, 13.128], [5.406, 5.4, 8.748], [0.61, 1.246, 12.031], [12.926, 3.634, 5.833], [6.683, 3.793, 12.83], [11.56, 3.228, 4.282], [7.311, 12.999, 7.454], [11.156, 9.372, 0.004], [8.665, 4.159, 9.869], [12.454, 8.071, 7.909], [4.836, 6.926, 7.573], [7.295, 10.059, 4.252], [9.32, 10.216, 3.968], [9.985, 1.335, 7.93], [13.487, 1.197, 8.534], [9.32, 11.93, 10.166], [9.527, 10.426, 8.798], [0.217, 9.835, 11.573], [4.633, 4.008, 12.765], [7.69, 0.869, 10.747], [4.278, 8.532, 8.931], [2.968, 11.328, 7.08], [0.496, 7.879, 8.505], [0.809, 1.817, 2.889], [7.298, 9.444, 6.212], [9.029, 1.651, 0.435], [4.275, 13.459, 9.452], [2.402, 12.98, 9.899], [4.515, 11.582, 1.126], [8.578, 11.965, 13.47], [6.913, 9.072, 10.868], [11.546, 0.153, 12.079], [2.456, 5.251, 10.189], [3.233, 10.83, 13.667], [12.804, 13.466, 7.653], [5.25, 5.916, 1.651], [5.915, 2.626, 2.127], [4.097, 9.216, 3.406]]}}, "structure_relaxed_by_dft": {"cubic_cell_side_angstrom": 13.991, "positions_angstrom": {"Ge": [[8.364, 11.147, 6.963], [10.731, 11.626, 13.658], [6.606, 1.042, 3.411], [1.091, 13.535, 5.195], [7.386, 12.701, 9.834], [3.602, 1.913, 4.776], [7.631, 5.294, 8.507], [6.779, 2.995, 6.159], [0.297, 7.894, 10.631], [13.83, 3.285, 11.271], [13.326, 9.482, 13.553], [11.652, 2.518, 8.6], [8.945, 13.63, 0.945], [6.812, 2.238, 0.271], [8.223, 1.996, 9.127], [12.792, 6.095, 13.076]], "S": [[5.574, 12.015, 10.987], [11.026, 12.972, 1.457], [9.548, 12.017, 5.238], [5.128, 8.121, 10.763], [6.401, 6.609, 3.643], [12.861, 13.638, 5.547], [8.422, 7.552, 10.721], [7.959, 7.436, 0.229], [2.221, 6.435, 3.43], [4.796, 3.705, 5.379], [2.016, 6.789, 11.559], [8.086, 1.678, 4.933], [3.591, 2.764, 12.319], [12.332, 6.861, 11.034], [10.824, 5.521, 0.064], [0.123, 11.067, 0.96], [8.898, 7.842, 2.014], [8.641, 7.27, 8.685], [12.131, 9.429, 6.687], [12.326, 3.828, 2.469], [5.623, 0.5, 13.476], [4.857, 0.116, 4.438], [13.958, 7.512, 0.362], [12.97, 9.079, 4.662], [6.249, 2.05, 8.096], [2.385, 8.185, 2.464], [1.642, 11.441, 5.83], [12.006, 12.255, 11.937], [1.419, 12.127, 13.761], [1.27, 13.709, 2.96], [0.148, 4.328, 13.207], [12.989, 1.002, 13.218], [2.623, 2.699, 2.901], [8.388, 6.245, 3.205], [5.978, 7.829, 0.654], [2.792, 11.262, 8.866], [7.369, 13.188, 2.445], [2.105, 1.235, 6.285], [11.638, 3.309, 10.72], [11.453, 5.683, 1.995], [0.803, 4.377, 9.54], [13.196, 7.105, 4.548], [3.53, 11.12, 3.033], [11.955, 4.304, 7.208], [1.133, 6.692, 5.178], [8.12, 4.754, 6.401], [3.732, 1.269, 13.727], [5.389, 5.316, 8.788], [0.574, 1.257, 11.932], [12.806, 3.342, 5.626], [6.576, 3.986, 12.879], [11.412, 3.012, 4.087], [7.055, 12.829, 7.636], [11.092, 9.443, 13.812], [8.645, 3.989, 10.014], [12.655, 7.839, 7.725], [5.017, 6.895, 7.605], [7.209, 10.214, 4.166], [9.196, 10.49, 3.872], [9.934, 1.248, 7.907], [13.451, 1.156, 8.433], [9.35, 11.696, 10.142], [9.469, 10.253, 8.697], [0.235, 9.923, 11.543], [4.556, 4.333, 13.202], [7.833, 0.671, 10.848], [4.431, 8.493, 8.936], [3.369, 11.57, 6.914], [0.643, 8.045, 8.435], [0.817, 1.726, 2.926], [7.244, 9.407, 6.069], [8.997, 1.77, 0.294], [4.477, 13.675, 10.405], [2.583, 12.965, 9.933], [4.378, 11.7, 1.231], [8.559, 12.075, 13.364], [7.011, 9.001, 10.947], [11.519, 0.247, 12.016], [2.492, 5.282, 10.219], [3.147, 11.031, 13.715], [12.833, 13.398, 7.584], [5.471, 6.225, 1.853], [6.048, 2.866, 2.259], [3.987, 9.198, 3.426]]}}, "run_times": ["melt and quench on a learned NEP in LAMMPS, and an anneal on PET-MAD-S 1.6, 6 runs (100 atoms): 1,136 to 1,209 s each on 4 vCPUs (AMD EPYC).", "r²SCAN+rVV10 relaxation in VASP, 6 runs (100 atoms): 272 to 668 s each on 16 vCPUs (AMD EPYC, Intel Xeon).", "r²SCAN response to a field in VASP, 4 runs (100 atoms): 689 to 2,400 s each on 16 vCPUs (AMD EPYC, Intel Xeon).", "r²SCAN+rVV10 force constants in VASP, 4 runs (100 atoms): 514 to 1,716 s each on 16 vCPUs (AMD EPYC, Intel Xeon).", "r²SCAN+rVV10 elastic constants in VASP, 5 runs (100 atoms): 724 to 1,658 s each on 16 vCPUs (AMD EPYC, Intel Xeon).", "HSE06 levels in VASP, 4 runs (100 atoms): 144 to 184 s each on 16 vCPUs (AMD EPYC, Intel Xeon).", "r²SCAN optical spectrum in VASP, 4 runs (100 atoms): 358 to 495 s each on 16 vCPUs (AMD EPYC, Intel Xeon).", "r²SCAN+rVV10 elastic constants in VASP, with no result: 809 s on 16 vCPUs (Intel Xeon)."]}